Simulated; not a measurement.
{"material": "amorphous Hf₅₁Nb₃₁Y₁₈ oxide", "nominal_atomic_percent": {"Hf": 16.64, "Nb": 10.11, "O": 67.37, "Y": 5.87}, "how_its_cells_were_made": "The learned potential PET-MAD-S 1.6 cooled 6 melts of about 100 atoms (starting temperature 4200 to 4500 K) at 92 to 99 K/ps, with its pressure corrected to DFT's, to 45% of their starting temperature, and then to 300 K in a few ps. VASP, in r²SCAN+rVV10 without spin, then relaxed each glass's atoms and volume at 0 K. Springs kept the hot anions from pairing. So fast a quench leaves more disorder than a real glass has, and the composition may really crystallise or unmix.", "cell": "Number 5 of 6. One cell's values scatter about the glass's.", "atoms_in_the_cell": {"Hf": 16, "Nb": 10, "O": 66, "Y": 6}, "structure": {"method": "A learned potential's quench, last relaxed in r²SCAN+rVV10 by our DFT code.", "cubic_cell_side_angstrom": 10.881, "positions_angstrom": {"Hf": [[0.62, 7.07, 10.09], [1.62, 0.28, 4.32], [8.13, 9.36, 2.52], [10.7, 1.46, 6.78], [4.77, 6.52, 4.82], [3.4, 1.79, 1.71], [6.42, 1.1, 2.37], [9.55, 9.5, 6.03], [7.68, 1.1, 6.94], [8.2, 7.0, 10.82], [7.64, 4.21, 7.65], [5.82, 3.47, 4.66], [9.37, 1.88, 3.68], [2.64, 9.43, 9.89], [5.51, 9.09, 0.49], [0.38, 10.42, 1.35]], "Nb": [[5.19, 9.67, 5.07], [5.66, 6.19, 1.81], [3.0, 4.39, 10.72], [3.36, 0.39, 7.14], [9.39, 6.88, 7.79], [3.01, 8.08, 2.62], [4.55, 5.57, 7.72], [2.04, 3.34, 5.02], [0.76, 2.22, 10.38], [8.46, 3.52, 0.45]], "O": [[2.17, 10.74, 8.44], [8.1, 5.92, 8.99], [2.16, 7.84, 9.01], [4.98, 2.48, 2.96], [3.31, 5.36, 9.11], [3.91, 3.45, 5.31], [6.59, 10.44, 6.23], [2.33, 1.91, 3.45], [10.25, 0.8, 0.14], [7.88, 3.25, 9.48], [1.99, 1.54, 6.25], [9.46, 10.85, 7.7], [6.0, 7.05, 0.15], [4.32, 9.59, 6.95], [7.37, 2.42, 3.89], [6.61, 2.73, 6.44], [0.49, 10.41, 5.84], [6.97, 10.29, 1.09], [3.67, 0.05, 5.02], [0.26, 1.79, 8.68], [4.55, 1.44, 7.94], [0.04, 6.06, 8.43], [9.45, 3.31, 2.2], [7.52, 5.07, 0.82], [1.92, 0.72, 0.46], [10.34, 3.6, 10.72], [4.21, 2.74, 0.13], [2.05, 9.84, 2.8], [0.94, 8.97, 0.06], [10.85, 0.44, 3.11], [1.49, 7.16, 2.95], [3.41, 8.54, 0.79], [10.01, 6.33, 0.56], [0.12, 2.34, 4.89], [4.66, 0.27, 1.43], [4.56, 5.06, 0.84], [3.4, 6.18, 6.2], [7.14, 2.19, 0.78], [8.41, 0.49, 2.69], [2.19, 3.12, 9.5], [5.24, 8.07, 2.34], [8.28, 8.47, 7.29], [10.48, 7.67, 6.25], [3.69, 8.36, 4.45], [5.84, 5.18, 6.06], [7.13, 0.49, 8.82], [1.75, 5.78, 0.37], [6.11, 7.94, 5.23], [1.73, 4.61, 3.71], [5.7, 4.18, 8.48], [7.28, 8.77, 10.05], [8.79, 8.75, 4.33], [9.55, 9.3, 1.19], [8.59, 5.61, 6.48], [9.67, 8.04, 9.48], [9.03, 0.66, 5.41], [6.32, 5.33, 3.6], [9.05, 2.72, 7.13], [6.18, 10.33, 3.63], [4.67, 9.72, 9.68], [7.7, 7.36, 2.11], [5.42, 7.06, 8.12], [10.13, 5.8, 3.88], [3.95, 6.19, 3.0], [1.83, 3.29, 1.11], [1.24, 4.4, 6.28]], "Y": [[8.87, 10.29, 9.87], [0.29, 5.02, 2.01], [6.2, 9.11, 8.11], [0.99, 6.26, 5.15], [5.82, 2.21, 9.65], [8.27, 6.55, 4.36]]}}, "density": {"method": "The volume that VASP's r²SCAN+rVV10 gave after the learned potential's quench.", "known_error": "It was 4% from the measured density (root mean square) in 45 oxide glasses and dense films.", "g_per_cm3": 6.93}, "thermal_conductivity": {"method": "Calculated by the harmonic theory of Allen and Feldman, in r²SCAN+rVV10 without spin, by our plane-wave PAW DFT code. That relaxed the cell's atoms again at its volume, to 0.003 eV/Å, and found its force constants by perturbation theory, at 500 eV and Γ. They were interpolated to 4×4×4 wavevectors, with the long-ranged forces of the Born charges. A mode's diffusivity sums its couplings to the others by the heat flux, and we gave that sum's delta function a Gaussian's standard deviation of 1.1 meV, which is four spacings of the lower half of the modes. The modes have Bose–Einstein statistics, and the structure is frozen at every temperature. Anharmonicity, the long free paths of sound waves, any electrons' heat and a film's interfaces are left out.", "known_error": "It usually reads low, and it failed its check on films. For about 55 bulk oxide glasses at room temperature, it gave a median 0.8 of the measured value, and 0.65 to 1.1 for eight in ten. About a quarter of those were measured as diffusivities, which we multiplied by our own heat capacities. For 19 oxide and nitride films the median was 0.8 too, but that range was 0.5 to 1.6, and it predicted the changes between one laboratory's films no better than assuming none. In–Zn and In–Ga–Zn oxides read 0.45 to 0.75, and no oxide of Hf or Zr could be checked. Other temperatures are nearly unchecked, and the cold values can be much lower still, as Si₃N₄'s was at 100 K.", "at_300_k_w_per_m_k": 0.79, "along_x_y_and_z_at_300_k_w_per_m_k": [0.829, 0.755, 0.786], "by_temperature_w_per_m_k": {"100 K": 0.391, "150 K": 0.54, "200 K": 0.651, "250 K": 0.732, "300 K": 0.79, "400 K": 0.863, "500 K": 0.904, "600 K": 0.929}}, "dielectric_response": {"method": "Perturbation theory in r²SCAN+rVV10 by our DFT code, on a shifted 2×2×2 mesh, with the ions' part from the harmonic modes at Γ. One soft mode can dominate that part in a cell.", "known_error": "These weren't themselves checked against measurements. In 356 oxide cells both constants were a median 2% above those of a method in VASP, whose static constant erred by about 25% against measured oxides. That one was 1.6 to 1.8 times too high for five of nine films with much La or Zr, and only 0.4 to 0.6 of the four highest measured constants, those of Nb₂O₅, SrTa₂O₆, LaLuO₃ and a bismuth borate.", "electronic_dielectric_constant": 4.39, "static_dielectric_constant": 19.6, "mean_born_charges_e": {"Hf": 5.01, "Nb": 5.81, "O": -2.47, "Y": 4.11}}, "run_times": ["r²SCAN+rVV10 relaxation, perturbation theory with a field and Allen–Feldman sums in our DFT code (98 atoms): 653 s on 16 vCPUs (AMD EPYC)."]}